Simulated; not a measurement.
{"formula": "Y2MgSe4", "space_group": "Fd-3m", "property": "relaxed structure and formation energy", "method": {"name": "r²SCAN+rVV10", "program": "dft", "known_error": "On compounds with a large volume per atom in our tests, it missed measured formation enthalpies by 0.06 eV per atom and volumes by 1.7% on average. Its competing phases and elements may have used one too. Put on one zero, their energies agreed within 0.13 meV per atom in nine of ten, but about one magnetic run in fifty ended in another state."}, "notes": ["A learned potential took the relaxation's first steps, and DFT finished it. No distortion of lower symmetry was looked for, except any that an order of spins or orbitals brings, so the crystal may be unstable against one.", "The hull is built from a list of measured and predicted phases of these elements, in the same method. Most of those were relaxed by a learned potential and then loosely by DFT, which in a few left the potential's cell as it was.", "In our tests the cohesive energies of 22 transition metals missed by 0.4 eV per atom on average, and a compound carries its elements' errors in proportion.", "The formation energy is relative to hcp Y (ferromagnetic in r²SCAN+rVV10, unlike the real metal; the moments lower that metal by about 40 meV per Y atom), hcp Mg and trigonal Se.", "The gap in r²SCAN+rVV10 is typically 20 to 30% too narrow, by our tests."], "values": {"formation_energy_eV_per_atom": -1.979, "energy_above_hull_meV_per_atom": 7, "cohesive_energy_eV_per_atom": 5.02, "band_gap_eV": 1.77, "gap_is_direct": true, "least_direct_gap_eV": 1.77, "density_g_per_cm3": 4.42, "volume_Å3_per_atom": 27.79, "magnetic_order": "none", "dimensions_of_bonding": 3, "is_polar": false, "nearest_neighbours_Å": {"Mg–Se": 2.59, "Y–Se": 2.85}, "neighbours": {"Y": "6 Se at 2.85 Å [YSe₆ octahedron]", "Mg": "4 Se at 2.59 Å [MgSe₄ tetrahedron]", "Se": "1 Mg at 2.59 Å and 3 Y at 2.85 Å"}, "lowest_mixture_of_other_formulas": [{"formula": "Y2Se3", "space_group": "Fddd", "share_of_atoms": 0.714, "formation_energy_eV_per_atom": -2.192, "structure_is_from": "the Materials Project"}, {"formula": "MgSe", "space_group": "Fm-3m", "share_of_atoms": 0.286, "formation_energy_eV_per_atom": -1.473, "structure_is_from": "the Materials Project"}], "energy_above_that_mixture_meV_per_atom": 7}, "structure": {"origin_choice": 2, "cell": {"a": 11.588}, "sites": [["Y", "16c", 0, 0, 0], ["Mg", "8b", 0.375, 0.375, 0.375], ["Se", "32e", 0.2459, 0.2459, 0.2459]], "relaxed_in": "r²SCAN+rVV10", "before_relaxation": {"source": "a calculated one from the Materials Project", "space_group": "Fd-3m", "origin_choice": 2, "cell": {"a": 11.636}, "sites": [["Y", "16c", 0, 0, 0], ["Mg", "8b", 0.375, 0.375, 0.375], ["Se", "32e", 0.2455, 0.2455, 0.2455]]}}, "notes_on_the_results": {"notes": ["Through its 6 Se, Y shares edges with 6 Y, and corners with 6 Mg. Through its 4 Se, Mg shares corners with 12 Y.", "Another structure of this formula, one from the Materials Project in space group Pca2_1, lies 5 meV per atom above the crystal, which counts as a tie, and its volume is about 12% smaller.", "The relaxed crystal is itself among the listed phases, one from the Materials Project, and the Materials Project or the COD lists a sample in its space group.", "No moments survive from a start with parallel spins.", "The band gap is direct, at Γ."]}, "run_times": {"relaxation_and_ground_state": ["r²SCAN+rVV10 single point, 2 runs (14 atoms): 7 s (5×5×5 k-mesh) and 11 s (3×3×3 k-mesh, spin-polarised) on 4 vCPUs (AMD EPYC).", "r²SCAN+rVV10 relaxation (14 atoms, 3×3×3 k-mesh, 5 steps): 12 s on 4 vCPUs (AMD EPYC).", "r²SCAN+rVV10 single point with band energies, 2 runs (14 atoms, 3×3×3 k-mesh): 8 s (bands at 2 k-points) and 10 s (bands at 22 k-points) on 4 vCPUs (AMD EPYC).", "Together these used 3.2 vCPU-minutes."]}}